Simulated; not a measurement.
{"formula": "Y5NbRu6", "space_group": "Immm", "property": "electric field gradients and quadrupole couplings", "method": {"name": "r²SCAN", "program": "dft", "known_error": "In our tests on 74 crystals, 83 quadrupole couplings of various elements lay typically 10% from the measured ones, and within 25% four times in five, though small ones can be far off."}, "notes": ["The gradients are for atoms at rest. Vzz is the tensor's principal value of largest size. A coupling is the size of eQVzz/h, for the isotope's tabulated quadrupole moment Q (Stone, IAEA, INDC(NDS)-0833, 2021). A site's number counts its element's sites in the structure's order."], "caution": "Some of these results are doubtful; see the notes after them.", "structure": {"cell": {"a": 4.74, "b": 6.735, "c": 14.16}, "sites": [["Y", "2a", 0, 0, 0], ["Y", "4i", 0, 0, 0.3323], ["Y", "4j", 0.5, 0, 0.1653], ["Nb", "2d", 0.5, 0, 0.5], ["Ru", "4h", 0, 0.2283, 0.5], ["Ru", "8l", 0, 0.2629, 0.1566]], "relaxed_in": "r²SCAN", "starting_structure": "a guess, made by putting other elements into another crystal's structure, and relaxing or resizing it with learned potentials"}, "values": {"sites": {"Y1": {"Vzz_1e21_V_per_m2": -4.58, "asymmetry": 0.03}, "Y2": {"Vzz_1e21_V_per_m2": 1.89, "asymmetry": 0.3}, "Y3": {"Vzz_1e21_V_per_m2": null}, "Nb": {"Vzz_1e21_V_per_m2": 0.91, "asymmetry": 0.61, "Vzz_axis": "along a", "isotope": "93Nb", "quadrupole_coupling_size_MHz": 7.06, "highest_NQR_line_MHz": 1.14}, "Ru1": {"Vzz_1e21_V_per_m2": -2.13, "asymmetry": 0.27, "isotope": "101Ru", "quadrupole_coupling_size_MHz": 23.7, "highest_NQR_line_MHz": 7.02}, "Ru2": {"Vzz_1e21_V_per_m2": -0.38, "asymmetry": 0.11, "isotope": "101Ru", "quadrupole_coupling_size_MHz": 4.24, "highest_NQR_line_MHz": 1.27}}}, "ground_state": {"method": "r²SCAN", "program": "dft", "energy_above_hull_meV_per_atom": 24, "magnetic_order": "none"}, "notes_on_the_results": {"notes": ["In 10²¹ V/m², Vzz comes out as −0.42 (asymmetry 0.49) at Y3. That isn't given as a value, since it changes much with the k-points.", "By Löwdin's projections, Nb's d orbitals hold 3.99 electrons, and dxy + dx²−y² − (dxz + dyz)/2 − dz² is +0.05, with z along the axis of Vzz. These counts move charge from anions to cations, so they compare only between sites with like neighbours, and to about 0.03 electron. A positive imbalance makes Vzz more positive, but uneven p orbitals, which aren't counted, often outweigh it.", "At Y1, Y2, Ru1 and Ru2, a coarser mesh of k-points may change the gradient by up to a quarter, or by 0.04 × 10²¹ V/m² where it is small."]}, "run_times": {"this_property": ["r²SCAN single point with electric field gradients, 2 runs (12 atoms): 10 s (432 k-points) and 17 s (960 k-points) on 16 vCPUs (AMD EPYC).", "r²SCAN single point (12 atoms, 432 k-points): 12 s on 16 vCPUs (AMD EPYC).", "Together these used 10 vCPU-minutes."]}}